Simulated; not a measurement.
{"film": "amorphous Ga–Zn oxide (Ga:Zn = 2:1)", "defect": "one added H", "series": "Added H atoms in amorphous Ga–Zn oxide (Ga:Zn = 2:1), from site to site", "method": "Plane-wave PAW DFT in our DFT code, at the one k-point (¼, ¼, ¼) and at the film's own fixed lattice. r²SCAN found the structures, with the middle of a smooth cutoff at 330 eV in the searches and then at 540 eV. HSE06, DD-PBE0 and HISS are single points at those structures, at 510 eV. DD-PBE0 has 1/ε∞ = 0.313 of exact exchange, by the film's calculated ε∞, and HISS is a double range-separated hybrid. An even number of electrons was relaxed without spin, and then tested for a lower magnetic state in r²SCAN, but in the hybrids only at saddles with a narrow gap. \"HSE06, relaxed\" is no single point, but has each structure converged again in HSE06. At each charge DFT relaxed starting structures about the site, and for a full shell that stayed there a learned potential proposed more. The lowest form at the site was taken, which needn't be the lowest in the cell. Where hops were searched, it then settled, step by step, into any lower minimum that it reaches with its electrons kept, either over less than 0.2 eV or, if that minimum is no hop away, by a way no higher than its lowest hop. Values are for the settled form unless they say otherwise. H was searched throughout one sphere, of radius 3.5 Å about an O, so its forms lie at different places. At +1 it's a hydroxyl. At −1 it was searched as H⁻ on metal, and separately as a hydroxyl beside two electrons that metals trap within 4.2 Å of the H, and a level takes the lower of those in each method unless it says otherwise. That second search mostly began by drawing two metals together as the O between them made way. It had no learned potential, hops or settling, so how fast its form arises is unknown, and charge 0 wasn't started from it. A hop moves an O or H by over 1.5 Å to another site, or changes what an H is bonded to. It keeps any trapped electrons at every minimum and saddle on its way, and in r²SCAN has a barrier back of at least 0.15 eV. Its barrier is r²SCAN's highest saddle over the start, with no zero-point energy or correction for images. Where it has several, those within 0.1 eV of that one were tested too, and some lower ones, as where its prefactor is large. Its rate adds the waiting time over any of them that lengthens the wait by a quarter or more in some method. An untested one may still be the slowest. A rate is along that one way, and counts no time in any minimum but the start. A hop's end may fall further. A single hop may be undone, so these aren't the activation energies of diffusion. Climbing-image nudged elastic bands (NEBs) ran towards the likeliest neighbouring minima. A saddle was sought at each hump, and any that converged was relaxed down both sides, until saddles, or NEBs with no hump, joined the two ends, or a few rounds had run. The lowest hops found are given, with each sort of end in turn. Rates are from harmonic transition-state theory with quantum modes and no thermal expansion, times Skodje and Truhlar's tunnelling factor for a parabolic barrier. A prefactor is one saddle's rate divided by exp(−barrier/kT), so it includes the zero-point energy, which the barrier leaves out. Every method's rate has r²SCAN's prefactor, in which any other mode within 15 cm⁻¹ of zero counts as 15. The modes are the whole cell's, at the lower cutoff. Structures and charges are r²SCAN's. In, Ga and Zn count as bonded to O within 2.65, 2.35 and 2.5 Å, and to H within 2.45, 2.2 and 2.25. A bond to O is broken or made if it passes that by 0.15 Å on both sides. Coordinates are in Å from the O, the vacant site, the H or the middle of two H.", "film's_making": "The film is modelled by 8 cubic, periodic and stoichiometric cells of 168 atoms, with no surface and no hydrogen of their own. A learned potential cooled each from a melt, at 10 K/ps from 1,900 to 700 K, at no pressure. r²SCAN relaxed the cells to zero pressure, though a cube keeps a shear stress of about 1 GPa, and aged them: it put a vacancy (neutral, and +2) or a proton at each O, or a hydride beside each metal atom, relaxed, undid that and relaxed again, and kept any form that was over 0.04 eV lower with no O–O or metal–metal bond. A wider search can still find lower ones. A sputtered or ALD film isn't made so, and its structure may differ.", "known_errors": "At 34 sites r²SCAN's search was repeated with twice the effort and another seed. Of their 50 lowest barriers, 37 stayed within 0.05 eV. The rest moved by a median of 24%, and three several-fold, mostly as the defect began in another form. At the full cutoff and with opposite finite differences, 12 hops' r²SCAN prefactors moved by 0.08 of a decade (root mean square; 20%), but the harmonic approximation itself wasn't tested. Converged again in cells eight times as large, in r²SCAN at the lower cutoff, 61 barriers moved by 0.10 eV (root mean square; 12% of their mean), and most where the defect rearranges the film widely. Nine more had saddles whose filled level lay over r²SCAN's conduction edge or within 0.3 eV of it, and at least four of those ionised. Even with their electrons kept at the defect, the nine fell by 25% on average (17% in HSE06 at those structures), and two by over 75%. At the same structures, 31 r²SCAN barriers differed in VASP by 0.05 eV (root mean square; 6%). Against the RPA at the same structures, 36 barriers of defects with H were on average 12% lower in r²SCAN, and 7 to 8% in HSE06 and DD-PBE0, while HISS's scattered by 12%. For 24 of bare vacancies, the root mean square difference was 5% in HSE06 and DD-PBE0, 10% in r²SCAN and 14% in HISS. ", "lab_check": "We found no measurement of single hops in a film, or of H⁻'s, so only H⁺'s long-range diffusion was tested. For H⁺ in crystalline In₂O₃, HSE06's diffusivity at 450 °C was 6 times the measured one, within our bar of 30 times, but its activation energy was 44% (0.21 eV) too high, which misses our bar of 25%. In amorphous InGaZnO₄, HSE06's diffusivity (a geometric mean of eight cells) was off from four measured ones by a factor of 12 (from the logarithms' root mean square), within the bar of 30, being about 12 times too low at 100 °C and 19 times too high at 400. Its activation energy was 54% (0.44 eV) over the slope through those four, which misses the bar of 25%, and the other methods' were 46 to 68% over. The search was widened after the first comparison, in which HSE06 had a factor of 14 and 61%. The four are from one study, by way of a later paper's figure, of films rich in H whose ratio we took to be 1:1:1, and don't lie on one line: deuterium's slope up to 200 °C is 0.89 eV, and H's from 300 °C is 1.29. In crystalline ZnO, where we set no bar as measured slopes disagree, HSE06's diffusivity at 300 °C was about 85 times two measured ones, which traps may lower. Models of films' anneals and transistors' drift that were built on like calculations have missed their tests against measurements.", "cell": {"atoms": "Ga48 Zn24 O96", "side_Å": 12.94, "film's_density_g/cm³": 5.08}, "site": "cell 8, site 138, an O that was chosen at random, apart from its cell's others, but its defect then led to a lower form of the cell, in which it needn't be a typical one", "charges": [{"charge": "+1", "start": {"hydrogen_is": "a hydroxyl", "hydrogen": [{"nearest_O_Å": 0.975, "next_O_Å": 1.93, "between_those_O_Å": 2.88, "nearest_O's_metals": "Ga at 1.91 Å (5 O), Zn at 1.94 Å (4 O)", "Bader_charge_e": 0.6}]}, "search": "18 relaxations at neighbouring places, 30 NEBs and 38 saddles", "hops": [{"hop": "the proton moves to another O", "saddles_on_the_way": 2, "H_moves_Å": [2.24], "film's_change": {"furthest_move": "O by 0.91 Å", "move_over_0.5_Å": "4 O, 1 Zn and 1 Ga", "bonds_broken": "1 Ga–O", "bonds_made": "1 Ga–O and 1 Zn–O"}, "saddle": {"its_unstable_mode_moves_most": "H", "hydrogen": [{"nearest_O_Å": 1.103, "next_O_Å": 1.37, "between_those_O_Å": 2.4, "nearest_O's_metals": "Ga at 1.86 Å (4 O), Zn at 1.98 Å (4 O), Zn at 2.21 Å (4 O)", "Bader_charge_e": 0.63}], "atoms_within_3.5_Å_of_the_moving_H_xyz": "H 0.00 0.00 0.00; O -1.03 -0.31 0.22; O 1.36 -0.22 0.04; Ga -0.42 -1.43 1.58; Zn -1.44 -1.00 -1.83; O 0.35 -1.03 -2.40; Ga 1.86 -1.52 -1.30; Zn -2.80 0.54 -0.07; Ga 2.62 1.07 -0.47; O 1.02 -2.64 1.51; O -0.16 -0.57 3.19; O 1.99 2.62 0.47; O -2.58 0.51 -2.08; O -0.71 2.92 -1.52; O -0.88 2.89 1.54", "imaginary_wavenumber_cm⁻¹": 316}, "end": {"hydrogen_is": "a hydroxyl", "hydrogen": [{"nearest_O_Å": 0.992, "next_O_Å": 1.7, "between_those_O_Å": 2.59, "nearest_O's_metals": "Ga at 1.91 Å (5 O), Ga at 2.00 Å (5 O)", "Bader_charge_e": 0.63}]}, "end_over_the_start_eV": {"r²SCAN": 0.17, "HSE06": 0.22, "DD-PBE0": 0.28, "HISS": 0.37, "HSE06, relaxed": 0.22}, "barrier_eV": {"r²SCAN": 0.49, "HSE06": 0.53, "DD-PBE0": 0.6, "HISS": 0.7, "HSE06, relaxed": 0.53}, "barrier's_range_across_methods": {"eV": 0.21, "percent_of_their_mean": 37}, "zero-point_change_eV": -0.12, "rates": {"100 °C": {"prefactor_THz": 28.0, "log10_of_the_rate_per_second": {"r²SCAN": 6.8, "HSE06": 6.2, "DD-PBE0": 5.4, "HISS": 3.9, "HSE06, relaxed": 6.2}, "range_in_decades": 2.9, "H's_rate_over_D's": 2.6}, "250 °C": {"prefactor_THz": 10.0, "log10_of_the_rate_per_second": {"r²SCAN": 8.3, "HSE06": 7.9, "DD-PBE0": 7.2, "HISS": 6.2, "HSE06, relaxed": 7.9}, "range_in_decades": 2.1, "H's_rate_over_D's": 2.1}, "400 °C": {"prefactor_THz": 6.0, "log10_of_the_rate_per_second": {"r²SCAN": 9.1, "HSE06": 8.8, "DD-PBE0": 8.3, "HISS": 7.5, "HSE06, relaxed": 8.8}, "range_in_decades": 1.6, "H's_rate_over_D's": 1.8}}}, {"hop": "the proton moves to another O", "saddles_on_the_way": 2, "H_moves_Å": [3.21], "film's_change": {"furthest_move": "O by 1.03 Å", "move_over_0.5_Å": "4 O, 1 Zn and 3 Ga", "bonds_broken": "2 Ga–O", "bonds_made": "1 Ga–O and 1 Zn–O"}, "saddle": {"its_unstable_mode_moves_most": "H", "hydrogen": [{"nearest_O_Å": 1.01, "next_O_Å": 1.56, "between_those_O_Å": 2.47, "nearest_O's_metals": "Ga at 1.89 Å (4 O), Zn at 1.99 Å (4 O), Zn at 2.23 Å (4 O)", "Bader_charge_e": 0.61}], "atoms_within_3.5_Å_of_the_moving_H_xyz": "H 0.00 0.00 0.00; O 0.30 0.92 -0.30; O 0.40 -1.48 0.29; Ga 1.90 0.56 0.63; Ga -0.99 -1.93 -0.79; Zn 0.32 0.50 -2.49; Zn -1.19 2.11 -0.90; O -0.77 -1.09 -2.41; O -2.49 -1.65 0.28; O -2.70 0.93 -1.03; O 2.86 -1.03 0.81; O 1.80 1.20 2.34; Ga 1.70 -2.47 1.24; Ga -3.27 0.05 0.48; O 3.17 1.21 -0.54", "imaginary_wavenumber_cm⁻¹": 86}, "end": {"hydrogen_is": "a hydroxyl", "hydrogen": [{"nearest_O_Å": 0.998, "next_O_Å": 1.57, "between_those_O_Å": 2.54, "nearest_O's_metals": "Ga at 1.87 Å (4 O), Ga at 1.94 Å (5 O)", "Bader_charge_e": 0.62}]}, "end_over_the_start_eV": {"r²SCAN": 0.26, "HSE06": 0.31, "DD-PBE0": 0.35, "HISS": 0.41, "HSE06, relaxed": 0.3}, "barrier_eV": {"r²SCAN": 0.7, "HSE06": 0.69, "DD-PBE0": 0.68, "HISS": 0.68, "HSE06, relaxed": 0.69}, "barrier's_range_across_methods": {"eV": 0.02, "percent_of_their_mean": 3}, "zero-point_change_eV": -0.01, "rates": {"100 °C": {"prefactor_THz": 1.8, "log10_of_the_rate_per_second": {"r²SCAN": 2.8, "HSE06": 2.9, "DD-PBE0": 3.0, "HISS": 3.1, "HSE06, relaxed": 3.0}, "range_in_decades": 0.3, "H's_rate_over_D's": 1.3}, "250 °C": {"prefactor_THz": 1.6, "log10_of_the_rate_per_second": {"r²SCAN": 5.5, "HSE06": 5.5, "DD-PBE0": 5.6, "HISS": 5.7, "HSE06, relaxed": 5.6}, "range_in_decades": 0.2, "H's_rate_over_D's": 1.2}, "400 °C": {"prefactor_THz": 1.4, "log10_of_the_rate_per_second": {"r²SCAN": 6.9, "HSE06": 7.0, "DD-PBE0": 7.0, "HISS": 7.1, "HSE06, relaxed": 7.0}, "range_in_decades": 0.2, "H's_rate_over_D's": 1.2}}}, {"hop": "the proton moves to another O", "saddles_on_the_way": 2, "at_the_highest": "a rearrangement on the way", "H_moves_Å": [3.06], "film's_change": {"furthest_move": "O by 0.82 Å", "move_over_0.5_Å": "1 O, 1 Zn and 1 Ga", "bonds_made": "1 Ga–O and 1 Zn–O"}, "saddle": {"its_unstable_mode_moves_most": "O", "hydrogen": [{"nearest_O_Å": 0.986, "next_O_Å": 2.14, "between_those_O_Å": 3.02, "nearest_O's_metals": "Ga at 2.01 Å (4 O), Zn at 2.10 Å (4 O), Zn at 2.12 Å (4 O)", "Bader_charge_e": 0.6}], "moving_O's_metals": "Ga at 1.87 Å (5 O), Zn at 1.87 Å (4 O)", "atoms_within_3.5_Å_of_the_moving_O_xyz": "O 0.00 0.00 0.00; Ga 1.74 -0.46 0.49; Zn -0.83 1.35 -1.00; H -1.50 0.37 1.49; Ga -0.45 -2.23 -0.87; O 1.28 -2.22 -0.27; O -2.58 0.40 -1.24; O 1.85 0.37 2.28; O -2.02 -2.22 0.19; O -2.40 0.15 1.82; Ga -3.05 -0.69 0.12; Zn 0.30 -0.11 -3.14; O -0.63 -1.67 -2.62; O 3.12 0.32 -0.64; O -0.65 1.48 -3.01", "imaginary_wavenumber_cm⁻¹": 59}, "end": {"hydrogen_is": "a hydroxyl", "hydrogen": [{"nearest_O_Å": 0.971, "next_O_Å": 2.82, "between_those_O_Å": 3.46, "nearest_O's_metals": "Ga at 2.04 Å (4 O), Zn at 2.10 Å (4 O), Zn at 2.15 Å (4 O)", "Bader_charge_e": 0.57}]}, "end_over_the_start_eV": {"r²SCAN": 0.77, "HSE06": 0.85, "DD-PBE0": 0.86, "HISS": 0.88, "HSE06, relaxed": 0.84}, "barrier_eV": {"r²SCAN": 1.02, "HSE06": 1.11, "DD-PBE0": 1.18, "HISS": 1.28, "HSE06, relaxed": 1.11}, "barrier's_range_across_methods": {"eV": 0.26, "percent_of_their_mean": 23}, "zero-point_change_eV": -0.04, "rates": {"100 °C": {"prefactor_THz": 22.0, "log10_of_the_rate_per_second": {"r²SCAN": -0.4, "HSE06": -1.7, "DD-PBE0": -2.6, "HISS": -4.0, "HSE06, relaxed": -1.6}, "range_in_decades": 3.6, "H's_rate_over_D's": 1.0}, "250 °C": {"prefactor_THz": 18.0, "log10_of_the_rate_per_second": {"r²SCAN": 3.5, "HSE06": 2.6, "DD-PBE0": 1.9, "HISS": 0.9, "HSE06, relaxed": 2.6}, "range_in_decades": 2.5, "H's_rate_over_D's": 1.0}, "400 °C": {"prefactor_THz": 17.0, "log10_of_the_rate_per_second": {"r²SCAN": 5.6, "HSE06": 4.9, "DD-PBE0": 4.4, "HISS": 3.6, "HSE06, relaxed": 4.9}, "range_in_decades": 2.0, "H's_rate_over_D's": 1.0}}}]}, {"charge": "−1", "start": {"hydrogen_is": "H on metal", "hydrogen": [{"nearest_O_Å": 2.406, "its_metals": "Zn at 1.63 Å (3 O), Zn at 1.67 Å (3 O)", "Bader_charge_e": -0.43}]}, "search": "22 relaxations at neighbouring places, 12 NEBs and 16 saddles", "ionising": "It can give electrons to the conduction band, as it becomes a hydroxyl. In r²SCAN the lowest such way found has its top 1.43 eV over the start. That is only an upper bound, and has no rate, since the band lies well over its true edge at this k-point.", "hops": [{"hop": "H moves among the metals", "saddles_on_the_way": 1, "H_moves_Å": [4.17], "film's_change": {"furthest_move": "Zn by 0.90 Å", "move_over_0.5_Å": "2 Zn", "bonds_made": "2 Zn–O"}, "saddle": {"its_unstable_mode_moves_most": "H", "hydrogen": [{"nearest_O_Å": 2.357, "its_metals": "Zn at 1.59 Å (4 O)", "Bader_charge_e": -0.41}], "atoms_within_3.5_Å_of_the_moving_H_xyz": "H 0.00 0.00 0.00; Zn -0.56 -0.44 1.42; O -0.04 2.13 -1.02; O 1.05 -2.04 0.69; Zn 2.19 -0.49 0.89; O -1.73 1.16 1.50; O -0.46 -1.54 -2.21; O 2.09 1.48 1.01; Ga 0.70 -2.42 -1.12; Ga -1.40 2.47 0.28; Ga 1.78 2.23 -0.65; Zn -1.89 -0.38 -2.24; O 0.95 0.14 3.16; O -0.99 -2.01 2.51; O 2.33 -1.53 -2.09", "imaginary_wavenumber_cm⁻¹": 167}, "end": {"hydrogen_is": "H on metal", "hydrogen": [{"nearest_O_Å": 2.272, "its_metals": "Zn at 1.68 Å (3 O), Ga at 1.73 Å (4 O)", "Bader_charge_e": -0.47}]}, "end_over_the_start_eV": {"r²SCAN": 0.38, "HSE06": 0.35, "DD-PBE0": 0.35, "HISS": 0.38, "HSE06, relaxed": 0.35}, "barrier_eV": {"r²SCAN": 1.3, "HSE06": 1.33, "DD-PBE0": 1.35, "HISS": 1.44, "HSE06, relaxed": 1.33}, "barrier's_range_across_methods": {"eV": 0.13, "percent_of_their_mean": 10}, "zero-point_change_eV": -0.03, "rates": {"100 °C": {"prefactor_THz": 29.0, "log10_of_the_rate_per_second": {"r²SCAN": -4.2, "HSE06": -4.5, "DD-PBE0": -4.8, "HISS": -5.9, "HSE06, relaxed": -4.5}, "range_in_decades": 1.8, "H's_rate_over_D's": 1.3}, "250 °C": {"prefactor_THz": 25.0, "log10_of_the_rate_per_second": {"r²SCAN": 0.8, "HSE06": 0.6, "DD-PBE0": 0.4, "HISS": -0.4, "HSE06, relaxed": 0.6}, "range_in_decades": 1.3, "H's_rate_over_D's": 1.2}, "400 °C": {"prefactor_THz": 23.0, "log10_of_the_rate_per_second": {"r²SCAN": 3.6, "HSE06": 3.4, "DD-PBE0": 3.3, "HISS": 2.6, "HSE06, relaxed": 3.4}, "range_in_decades": 1.0, "H's_rate_over_D's": 1.2}}}, {"hop": "from H on metal to a hydroxyl", "saddles_on_the_way": 1, "H_moves_Å": [3.39], "film's_change": {"furthest_move": "Zn by 0.38 Å"}, "saddle": {"its_unstable_mode_moves_most": "H", "hydrogen": [{"nearest_O_Å": 1.312, "next_O_Å": 2.39, "between_those_O_Å": 2.92, "nearest_O's_metals": "Ga at 1.86 Å (5 O), Zn at 1.94 Å (4 O), Zn at 2.18 Å (3 O)", "its_metals": "Zn at 1.62 Å (3 O), Zn at 1.86 Å (3 O)", "Bader_charge_e": 0.05}], "atoms_within_3.5_Å_of_the_moving_H_xyz": "H 0.00 0.00 0.00; O 0.68 -0.07 -1.12; Zn -1.21 0.89 -0.62; Zn -0.19 0.47 1.79; Ga 1.90 -1.13 -0.19; O 1.75 -0.40 1.58; O 0.86 -2.74 -0.54; O -2.47 -0.18 -1.70; Zn 0.45 -0.54 -2.99; O -1.35 2.58 -1.47; O 0.97 3.15 -0.06; O -2.89 -0.66 1.45; Ga -3.11 -1.23 -0.31; O -0.48 2.32 2.45; Ga -0.65 -3.03 -1.50", "imaginary_wavenumber_cm⁻¹": 1230}, "end": {"hydrogen_is": "a hydroxyl", "hydrogen": [{"nearest_O_Å": 0.969, "next_O_Å": 2.34, "between_those_O_Å": 2.61, "nearest_O's_metals": "Ga at 1.96 Å (5 O), Zn at 2.03 Å (4 O), Zn at 2.09 Å (3 O)", "Bader_charge_e": 0.59}], "trapped_electrons": {"of_the_highest_filled_level": "Zn with 3 O has 25% (and gains 0.58 e), Zn with 3 O has 23% (and gains 0.51 e)", "closest_of_those_metals": "Zn–Zn at 2.42 Å, against 4.29 in the perfect film"}}, "end_over_the_start_eV": {"r²SCAN": 0.45, "HSE06": 0.47, "DD-PBE0": 0.56, "HISS": 0.73, "HSE06, relaxed": 0.47}, "barrier_eV": {"r²SCAN": 1.73, "HSE06": 1.8, "DD-PBE0": 1.89, "HISS": 2.06, "HSE06, relaxed": 1.8}, "barrier's_range_across_methods": {"eV": 0.34, "percent_of_their_mean": 18}, "zero-point_change_eV": -0.09, "rates": {"100 °C": {"prefactor_THz": 1000.0, "log10_of_the_rate_per_second": {"r²SCAN": -8.3, "HSE06": -9.3, "DD-PBE0": -10.6, "HISS": -12.8, "HSE06, relaxed": -9.3}, "range_in_decades": 4.5, "H's_rate_over_D's": 3.4}, "250 °C": {"prefactor_THz": 370.0, "log10_of_the_rate_per_second": {"r²SCAN": -2.1, "HSE06": -2.8, "DD-PBE0": -3.7, "HISS": -5.3, "HSE06, relaxed": -2.8}, "range_in_decades": 3.2, "H's_rate_over_D's": 2.1}, "400 °C": {"prefactor_THz": 250.0, "log10_of_the_rate_per_second": {"r²SCAN": 1.5, "HSE06": 0.9, "DD-PBE0": 0.2, "HISS": -1.1, "HSE06, relaxed": 0.9}, "range_in_decades": 2.5, "H's_rate_over_D's": 1.8}}}]}], "note_on_the_runs": "A run of rough relaxations has up to four, with the time of all and the steps of the longest.", "run_times": ["rough r²SCAN relaxations of a search, in our DFT code, 11 runs (169 atoms): 215 to 1,270 s each on 4 vCPUs (AMD EPYC, Intel Xeon).", "rough r²SCAN bands, with their saddles and descents, in our DFT code, 36 runs (169 atoms): 370 to 6,963 s each on 4 vCPUs (AMD EPYC, Intel Xeon).", "rough r²SCAN bands, with their saddles and descents, in our DFT code, 2 runs (169 atoms): 31 to 71 s each on one H100.", "rough r²SCAN bands, with their saddles and descents, in our DFT code, 4 runs (169 atoms): 270 to 648 s each on 8 vCPUs (AMD EPYC, Intel Xeon).", "r²SCAN saddle search and single point, in our DFT code, 6 runs (169 atoms): 237 to 901 s each on 8 vCPUs (AMD EPYC, Intel Xeon).", "single points in HSE06, DD-PBE0, HISS, with the search for lower states, in our DFT code, 10 runs (169 atoms): 680 to 2,132 s each on 16 vCPUs (AMD EPYC, Intel Xeon).", "HSE06 saddle search and single point, in our DFT code, 4 runs (169 atoms): 660 to 867 s each on 16 vCPUs (AMD EPYC).", "r²SCAN relaxation and single point, in our DFT code, 5 runs (169 atoms): 260 to 723 s each on 8 vCPUs (AMD EPYC, Intel Xeon).", "HSE06 relaxation and single point, in our DFT code, 3 runs (169 atoms): 756 to 1,090 s each on 16 vCPUs (Intel Xeon).", "the whole cell's rough r²SCAN force constants, by finite differences, in our DFT code, 4 runs (169 atoms): 182 to 224 s each on one H100.", "HSE06 saddle search and single point, in our DFT code (169 atoms): 40 s on one H100.", "HSE06 relaxation and single point, in our DFT code, 2 runs (169 atoms): 23 to 27 s each on one H100.", "the whole cell's rough r²SCAN force constants, by finite differences, in our DFT code, 3 runs (169 atoms): 3,496 to 4,860 s each on 16 vCPUs (AMD EPYC)."]}